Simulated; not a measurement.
{"formula": "Rb3Ag2PuCl9", "space_group": "C2/m", "property": "relaxed structure and formation energy", "method": {"name": "r²SCAN+U (U = 1 eV on Pu)", "program": "dft", "known_error": "On 18 oxides and halides of Np and Pu in our tests, each left out of the fit of its elements' energies, it missed measured formation enthalpies by 0.04 eV per atom on average, but, partly against estimated enthalpies, it put some halides 0.05 to 0.27 too low."}, "notes": ["A learned potential took the relaxation's first steps, and DFT finished it. No distortion of lower symmetry was looked for, except any that an order of spins or orbitals brings, so the crystal may be unstable against one.", "The values with spin–orbit coupling rest on a further run, with no atom moved and the spins started along c. All the others leave it out.", "The hull is built from a list of measured and predicted phases of these elements, in the same method. Most of those were relaxed by a learned potential and then loosely by DFT, which in a few left the potential's cell as it was.", "The energies of the metals with a U, and of O₂, F₂ and Cl₂, each have a shift that is fitted to measured formation enthalpies.", "The density takes Pu's mass number as 244.", "The states at the Fermi level are averaged over about 0.1 eV.", "A label such as Rb1 counts that element's sites, in the structure's order.", "The formation energy is relative to bcc Rb, fcc Ag, Pu's fitted energy and Cl₂'s fitted energy.", "Our list of phases has no other structure of this formula, so none was compared.", "The moments on plutonium are the spins alone, without the orbital moment, which opposes the spin and is usually as large or larger. The real moments on plutonium, and their order, may be quite different, or they may vanish. With five 5f electrons plutonium's real moment is about 1 μB at most, and with six it is zero, so a larger spin here doesn't mean a larger real moment.", "Plutonium has no stable isotope, so this crystal is radioactive.", "The formation energy isn't corrected for spin–orbit coupling.", "r²SCAN+U can choose the wrong magnetic order, or give one to a crystal that really has none."], "caution": "Some of these results are doubtful; see the notes after them.", "structure": {"cell": {"a": 12.685, "b": 7.529, "c": 9.346, "beta": 91.52}, "sites": [["Rb", "2a", 0, 0, 0], ["Rb", "4i", 0.3286, 0, 0.2785], ["Ag", "4i", 0.3319, 0, 0.8422], ["Pu", "2c", 0, 0, 0.5], ["Cl", "2b", 0, 0.5, 0], ["Cl", "4e", 0.25, 0.25, 0], ["Cl", "4i", 0.1946, 0, 0.6158], ["Cl", "8j", 0.0609, 0.2422, 0.3162]], "relaxed_in": "r²SCAN+U (U = 1 eV on Pu)", "before_relaxation": {"source": "a calculated one from the Alexandria database", "space_group": "P-3m1", "cell": {"a": 7.556, "c": 9.422}, "sites": [["Rb", "1a", 0, 0, 0], ["Rb", "2d", "1/3", "2/3", 0.2729], ["Ag", "2d", "1/3", "2/3", 0.8439], ["Pu", "1b", 0, 0, 0.5], ["Cl", "3e", 0.5, 0, 0], ["Cl", "6i", 0.1631, 0.8369, 0.6626]]}}, "values": {"formation_energy_eV_per_atom": -1.771, "energy_above_hull_meV_per_atom": 29, "band_gap_eV": 0.0, "states_at_fermi_level_per_eV_per_atom": 0.39, "unenhanced_sommerfeld_coefficient_mJ_per_K2_per_mol_of_atoms": 0.92, "density_g_per_cm3": 3.85, "volume_Å3_per_atom": 29.74, "magnetic_order": "ferromagnetic", "kind_of_order_is_decided_in_this_method": false, "net_moment_μB_per_formula_unit": 4.0, "band_gap_with_spin_orbit_eV": 0.0, "states_at_fermi_level_with_spin_orbit_per_eV_per_atom": 0.37, "dimensions_of_bonding": 3, "is_polar": false, "nearest_neighbours_Å": {"Ag–Cl": 2.56, "Pu–Cl": 2.64, "Rb–Cl": 3.34}, "neighbours": {"Rb1 and Rb2": "10 Cl at 3.34 to 3.90 Å [2 more Cl at 4.41 to 4.45 Å]", "Ag": "6 Cl at 2.56 to 2.81 Å [AgCl₆ octahedron, angles 84 to 101°]", "Pu": "6 Cl (4 at 2.64 and 2 at 2.67 Å) [PuCl₆ octahedron]", "Cl1 and Cl2": "2 Ag at 2.56 to 2.62 Å (180° apart) and 4 Rb at 3.34 to 3.76 Å", "Cl3 and Cl4": "1 Pu at 2.64 to 2.67 Å, 1 Ag at 2.71 to 2.81 Å and 3 Rb at 3.54 to 3.90 Å"}, "lowest_mixture_of_other_formulas": [{"formula": "Rb2PuCl5", "space_group": "Pnma", "share_of_atoms": 0.533, "formation_energy_eV_per_atom": -2.41, "structure_is_from": "the Materials Project"}, {"formula": "RbAgCl3", "space_group": "Pm-3m", "share_of_atoms": 0.333, "formation_energy_eV_per_atom": -1.292, "structure_is_by_analogy": true}, {"formula": "AgCl", "space_group": "Fm-3m", "share_of_atoms": 0.133, "formation_energy_eV_per_atom": -0.63, "structure_is_from": "the Materials Project"}], "energy_above_that_mixture_meV_per_atom": 29}, "notes_on_the_results": {"notes": ["The crystal's relaxation moved far from the starting structure.", "The crystal's relaxation began in space group P-3m1 with 15 atoms in the primitive cell, and didn't keep that symmetry.", "Through its 6 Cl, Ag shares corners with 3 Ag (Ag–Cl–Ag 180°) and 3 Pu. Through its 6 Cl, Pu shares corners with 6 Ag. That count leaves out Rb.", "The magnetic order is undecided, since the lowest states are too close to rank with confidence.", "Occupations of the f shells' natural orbitals, out of 1 for each spin, with U = 1 eV on Pu: Pu, majority 0.99 × 4, 0.50, 0.15, 0.14 and minority 0.08, 0.07, 0.06, 0.03 × 2, 0.02, 0.00. These 5f orbitals are found without spin–orbit coupling, which would mix them, so the real states are combinations of them.", "The electrons with a U may settle in several states, and this is the lowest that a search found in this cell. The orbitals with a U have less symmetry than the starting structure, and the atoms were free to follow. An order of f orbitals can distort a crystal far more here than it really does.", "Its Fermi level lies about 0.3 eV below a gap of about 0.5 eV, with 1 hole between them for every 15 atoms.", "The crystal comes out as a metal with its U, which suits insulators: a U favours moments, and an order of charges or orbitals that would open a gap can be missed."]}, "run_times": {"relaxation_and_ground_state": ["The learned potential PET-OMat, first guess at the structure, which DFT may not use (15 atoms): 10 s on 4 vCPUs (AMD EPYC).", "r²SCAN+U single point, 6 runs (15 atoms, spin-polarised): from 39 s (18 k-points, light settings) to 10 min (24 k-points) on 4 vCPUs (Intel Xeon), summing to 21 min.", "r²SCAN+U single point, 13 runs (spin-polarised): from 33 s (15 atoms, 60 k-points, light settings) to 5.2 min (30 atoms, 128 k-points) on 16 vCPUs (Intel Xeon), summing to 26 min.", "r²SCAN+U search for the lowest filling of the orbitals, 3 runs (15 atoms, 9 k-points, spin-polarised, light settings): 43 s to 6.5 min each on 4 vCPUs (Intel Xeon), summing to 11 min.", "r²SCAN+U relaxation, 4 runs (15 atoms, spin-polarised): from 4.8 min (84 k-points, 6 steps) to 55 min (100 k-points, 25 steps) on 16 vCPUs (Intel Xeon), summing to 82 min.", "r²SCAN+U single point with band energies, 2 runs (15 atoms, 256 k-points, spin-polarised): 2.6 min (bands at 43 k-points) and 4.1 min (bands at 154 k-points) on 16 vCPUs (Intel Xeon).", "r²SCAN+U single point with density of states (15 atoms, 48 k-points, 384-point k-mesh for the density of states, spin-polarised): 2.0 min on 16 vCPUs (Intel Xeon).", "r²SCAN+U+SOC single point with density of states (15 atoms, 48 k-points, 384-point k-mesh for the density of states): 13 min on 16 vCPUs (Intel Xeon).", "Together these used 37 vCPU-hours."]}}